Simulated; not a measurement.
{"formula": "YPd6Cu5", "space_group": "Cmmm", "property": "electric field gradients and quadrupole couplings", "method": {"name": "r²SCAN", "program": "our DFT code", "known_error": "In our tests on 74 crystals, 83 quadrupole couplings of various elements lay typically 10% from the measured ones, and within 25% four times in five, though small ones can be far off."}, "notes": ["The gradients are for atoms at rest. Vzz is the tensor's principal value of largest size. A coupling is the size of eQVzz/h, for the isotope's tabulated quadrupole moment Q (Stone, IAEA, INDC(NDS)-0833, 2021). A site's number counts its element's sites in the structure's order."], "caution": "Some of these results are doubtful; see the notes after them.", "values": {"sites": {"Y": {"Vzz_1e21_V_per_m2": 0.66, "asymmetry": 0.31}, "Pd1": {"Vzz_1e21_V_per_m2": -7.19, "asymmetry": 0.87, "isotope": "105Pd", "quadrupole_coupling_size_MHz": 115, "highest_NQR_line_MHz": 31.0}, "Pd2": {"Vzz_1e21_V_per_m2": 6.82, "asymmetry": 0.32, "isotope": "105Pd", "quadrupole_coupling_size_MHz": 109, "highest_NQR_line_MHz": 32.0}, "Cu1": {"Vzz_1e21_V_per_m2": -0.63, "asymmetry": 0.1, "Vzz_axis": "along a", "isotope": "63Cu", "quadrupole_coupling_size_MHz": 3.34, "highest_NQR_line_MHz": 1.67}, "Cu2": {"Vzz_1e21_V_per_m2": -1.91, "asymmetry": 0.53, "Vzz_axis": "along c", "isotope": "63Cu", "quadrupole_coupling_size_MHz": 10.2, "highest_NQR_line_MHz": 5.32}, "Cu3": {"Vzz_1e21_V_per_m2": -1.18, "asymmetry": 0.05, "Vzz_axis": "along c", "isotope": "63Cu", "quadrupole_coupling_size_MHz": 6.27, "highest_NQR_line_MHz": 3.13}}}, "structure": {"cell": {"a": 4.064, "b": 12.148, "c": 6.997}, "sites": [["Y", "2a", 0, 0, 0], ["Pd", "4l", 0, 0.5, 0.2691], ["Pd", "8n", 0, 0.171, 0.2649], ["Cu", "2d", 0, 0, 0.5], ["Cu", "4i", 0, 0.3215, 0], ["Cu", "4j", 0, 0.3363, 0.5]], "relaxed_in": "r²SCAN", "starting_structure": "a calculated one from the Alexandria database"}, "ground_state": {"method": "r²SCAN", "program": "our DFT code", "energy_above_hull_meV_per_atom": 56, "magnetic_order": "none"}, "notes_on_the_results": {"notes": ["By Löwdin's projections, Cu1's d orbitals hold 9.79 electrons, and dxy + dx²−y² − (dxz + dyz)/2 − dz² is −0.03, with z along the axis of Vzz; Cu2's d orbitals hold 9.77 electrons, and dxy + dx²−y² − (dxz + dyz)/2 − dz² is 0.00, with z along the axis of Vzz; Cu3's d orbitals hold 9.78 electrons, and dxy + dx²−y² − (dxz + dyz)/2 − dz² is 0.00, with z along the axis of Vzz. These counts move charge from anions to cations, so they compare only between sites with like neighbours, and to about 0.03 electron. A positive imbalance makes Vzz more positive, but uneven p orbitals, which aren't counted, often outweigh it.", "The gradient at Pd1 and Pd2 is what is left of large parts that cancel. In our repeats of gradients over 0.3 × 10²¹ V/m² that passed our other checks, our DFT code's and VASP's sizes differed by over a quarter at 3 of 36 sites of Pd and 12 of 55 of Pt.", "At Y, Pd1 and Pd2, a coarser mesh of k-points may change the gradient by up to a quarter, or by 0.04 × 10²¹ V/m² where it is small.", "Where the asymmetry is near 1, Vzz's sign and axis say little."]}, "run_times": {"this_property": ["Our DFT code, r²SCAN single point with electric field gradients (12 atoms, 1,120 k-points): 45 s on 16 vCPUs (AMD EPYC).", "Our DFT code, r²SCAN single point with electric field gradients (12 atoms, 480 k-points): 51 s on 4 vCPUs (AMD EPYC).", "Our DFT code, r²SCAN single point (12 atoms, 480 k-points): 76 s on 4 vCPUs (AMD EPYC).", "Together these used 20 vCPU-minutes."]}}